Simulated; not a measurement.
{"formula": "K2Hg3Te2", "space_group": "C2/m", "property": "band gap", "method": {"name": "HSE06, without phonons or spin–orbit coupling, but for the values that name the coupling", "program": "dft", "known_error": "In our tests on 27 semiconductors to which it gave under 1 eV, HSE06 missed the measured gap by 0.2 eV on average."}, "notes": ["The change that spin–orbit coupling makes to the gap is from HSE06 made self-consistent with it.", "In our tests on 16 gaps under 4 eV, HSE06 with the coupling was 0.2 eV narrower than measured on average, and it can be 1 eV narrower in an ionic crystal.", "Coordinates of k are in the reciprocal axes of the conventional cell.", "The remaining notes are on the crystal's structure and ground state.", "The ground state's two gaps alone don't show whether spin–orbit coupling has inverted the bands."], "caution": "Some of these results are doubtful; see the notes after them.", "values": {"band_gap_eV": 0.54, "gap_type": "direct", "valence_top_at": "zone-boundary point k = (1, 0, 0)", "conduction_bottom_at": "zone-boundary point k = (1, 0, 0)", "least_direct_gap_eV": 0.54, "band_gap_with_spin_orbit_eV": 0.34, "least_direct_gap_with_spin_orbit_eV": 0.34}, "structure": {"cell": {"a": 11.849, "b": 5.094, "c": 7.322, "beta": 97.36}, "sites": [["K", "4i", 0.378, 0, 0.2283], ["Hg", "2a", 0, 0, 0], ["Hg", "4i", 0.1048, 0, 0.4406], ["Te", "4i", 0.3195, 0, 0.7304]], "relaxed_in": "r²SCAN+rVV10", "starting_structure": "a calculated one from the Alexandria database"}, "ground_state": {"method": "r²SCAN+rVV10", "program": "dft", "energy_above_hull_meV_per_atom": 45, "band_gap_eV": 0.34, "band_gap_with_spin_orbit_eV": 0.18, "magnetic_order": "none"}, "notes_on_the_results": {"notes": ["The valence bands are as high at a point near k = (0.94, 0.1, −0.03), to within 0.01 eV.", "In so narrow a gap the coupling may have inverted the bands, which this calculation doesn't check."]}, "run_times": {"this_property": ["HSE06 single point with band energies, 3 runs (7 atoms): from 14 s (36 k-points, bands at 3 k-points) to 29 s (50 k-points, bands at 4 k-points) on 16 vCPUs (Intel Xeon), summing to 68 s.", "HSE06+SOC single point with band energies, 3 runs (7 atoms, 50 k-points): from 68 s (bands at 2 k-points) to 3.6 min (bands at 5 k-points) on 16 vCPUs, summing to 7.8 min.", "Together these used 2.4 vCPU-hours."]}}